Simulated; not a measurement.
{"formula": "CsAuI6", "space_group": "P-1", "property": "band gap", "method": {"name": "HSE06, without phonons or spin–orbit coupling, but for the values that name the coupling", "program": "dft", "known_error": "In our one test on a compound with trivalent Cu, Ag or Au, the mixed-valent AgO, HSE06's gap was a few tenths of an eV narrower than the measured one, though it often overstates other metals' gaps between d levels."}, "notes": ["The change that spin–orbit coupling makes to the gap is from HSE06 made self-consistent with it.", "Coordinates of k are in the reciprocal axes of the conventional cell."], "caution": "The crystal's structure or ground state is in some doubt; see the notes after the results.", "values": {"band_gap_eV": 1.36, "gap_type": "indirect", "valence_top_at": "zone-boundary point k = (0.5, 0, −0.5)", "conduction_bottom_at": "zone-boundary point k = (0, 0.5, −0.5)", "least_direct_gap_eV": 1.69, "least_direct_gap_at": "zone-boundary point k = (0.5, −0.5, 0)", "band_gap_with_spin_orbit_eV": 1.28, "least_direct_gap_with_spin_orbit_eV": 1.57}, "structure": {"cell": {"a": 6.398, "b": 7.559, "c": 7.422, "alpha": 98.36, "beta": 101.38, "gamma": 104.61}, "sites": [["Cs", "1a", 0, 0, 0], ["Au", "1f", 0.5, 0, 0.5], ["I", "2i", 0.212, 0.5675, 0.1242], ["I", "2i", 0.2747, 0.2339, 0.5982], ["I", "2i", 0.3698, 0.7921, 0.7393]], "relaxed_in": "r²SCAN+rVV10", "starting_structure": "a guess, made by putting other elements into another crystal's structure, and relaxing or resizing it with learned potentials"}, "ground_state": {"method": "r²SCAN+rVV10", "program": "dft", "energy_above_hull_meV_per_atom": 11, "band_gap_eV": 0.83, "band_gap_with_spin_orbit_eV": 0.76, "magnetic_order": "none"}, "notes_on_the_results": {"notes": ["In hindsight, the test on AgO probably shows no error of HSE06's.", "The remaining notes are on the crystal's structure and ground state.", "The crystal's relaxation moved far from the starting structure."]}, "run_times": {"this_property": ["HSE06 single point with band energies (8 atoms, 48 k-points, bands at 5 k-points): 23 s on 32 vCPUs (Intel Xeon).", "HSE06 single point with band energies (8 atoms, 18 k-points, bands at 4 k-points): 11 s on 16 vCPUs (AMD EPYC).", "HSE06+SOC single point with band energies (8 atoms, 18 k-points, bands at 4 k-points): 68 s on 32 vCPUs (Intel Xeon).", "Together these used 51 vCPU-minutes."]}}